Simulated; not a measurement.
{"stack_from_the_bottom_up": "C54 TiSi2(001) | one sheet of graphene | Mo(110)", "subject": "The electrical resistance and the adhesion of a thin crystalline layer between two conductors, as at the floor of a via in a chip's wiring.", "series": ["C54 TiSi2(001) | one sheet of graphene | another conductor (what changes is that conductor, and with it the match of the lattices)", "Mo(110) | one sheet of graphene | another conductor (what changes is that conductor, and with it the match of the lattices)", "Liners between C54 TiSi2(001) and Mo(110) (what changes is the liner, which is one sheet, a film of about 1 nm, or a few such films)"], "method": {"structure": "Plane-wave PAW r²SCAN+rVV10 in our DFT code, at 0 K, with a smooth cutoff centred on 450 eV and no spin–orbit coupling. The slab has 266 atoms and 143 Å², with vacuum beyond it and a dipole correction. Its crystals share one plane lattice, at which each bulk was relaxed along the normal. Each lead's outer planes keep that bulk's spacing, and the upper ones move as one block. The rest was relaxed with 8 k-points in the plane and 0.2 eV of Gaussian smearing, without spin.", "search": "The learned potentials PET-MAD-XS and PET-MAD proposed forms, in 630 relaxations and short anneals. Those varied each crystal's translation and twin, and the number of each lead's atoms at its face (by whole formula units), which come from or go to its bulk. 2 of 2 independent searches ended within 0.01 J/m² of PET-MAD's lowest. r²SCAN+rVV10 relaxed 8 forms, and the lowest that kept both leads' crystals whole is given. The faces, their terminations and orientation, and the repeat were chosen, and not searched. The interfaces were kept sharp, so mixing and reaction weren't tried.", "resistance": "Landauer transmission at zero bias between two semi-infinite perfect crystals, from plane-wave PAW DFT in our DFT code, in r²SCAN, PBEsol and LAK (the meta-GGA of Lebeda, Aschebrock and Kümmel), all on one structure. The junction's potential comes from a slab of 476 atoms, with about 15 Å or more of each crystal, k-points that span 38 Å or more, a Gaussian smearing of 0.1 eV and no search for lower electronic states. Each crystal's potential comes from a bulk run of its own. The plane waves fade out smoothly around 450 eV in r²SCAN, 390 eV in PBEsol and 570 eV in LAK. The conductance per area, G, is averaged over the electrons' energies at 300 K, with the atoms at rest, and is summed over 52 inequivalent k-points in r²SCAN, on a fixed mesh of 10×10. With G₁ and G₂ the perfect crystals' ballistic conductances, the specific resistance is 1/G − (1/G₁ + 1/G₂)/2, a formula that takes the arriving electrons' directions to be randomised. 1 fΩ m² is 10⁻¹⁵ Ω m².", "adhesion": "The work of adhesion parts two materials. A bare lead is left with a perfect, pure face, for which any atoms come from or go to its bulk, and a film stays on its other side. Each half keeps the stack's plane lattice, and was shaken and relaxed by r²SCAN+rVV10, with no search for reconstructions. The energies are single points with 12 k-points and 0.15 eV of smearing, extrapolated to none, each with a search for lower electronic states, which tries other magnetic orders in r²SCAN+rVV10 only. rev-vdW-DF2 and vdW-DF-cx use r²SCAN+rVV10's structures, scaled evenly to their own mean volume of the two leads."}, "checks_and_errors": {"resistance": "This method missed its lab check. On sharp joins of 27 pairs of elemental metals, the main method differed from the resistances measured in cold, mostly sputtered multilayers by a factor of 1.8 on average, with 16 too high, and several off by over threefold. A magnet counted by a quarter of the sum of its two spins' resistances. Without the 4 pairs that mix most in those samples the mean factor was 1.6. Where two pairs' measurements differ by over 75%, it ordered them rightly 83% of the time. Through a layer of h-BN it was many orders of magnitude under the one measurement, whose transferred sheet may not have been in clean contact. We found no usable measurement for a conducting liner, a residue or a compound's join. As a second code, SIESTA with TBtrans repeated 88 of our smaller junctions in PBEsol, on the same structures and by the same formula. Of those, 53 had a liner or residue, and 81 were drawn at random. It gave no result on 2 more. It hadn't finished 2 more. Our DFT code's whole resistance differed from SIESTA's by a median 1.9%, and by at most 17%.", "adhesion": "Works of adhesion missed our lab check, on 12 similar pairs, nearly all with Cu. Clean cells at 0 K differed from the measurements, most of which were made hot, by 99% of their size on average (10 too high).", "our_tests_of_these_stacks": "In 12 stacks, longer leads with refined k-points moved the resistance by under 4%, but by 9% through graphene. In eight, denser k-points moved the work by under 1%. Relaxing 4 Å more of each lead moved the work by up to 3%, and the resistance by up to 4% in six joins and by 5, 9 and 21% through three crystalline films. In 11 such stacks drawn at random, a search of twice the effort from another seed found a form over 0.01 J/m² lower once, by 0.08 J/m². The match matters more: Mo(001) | TiN(001) | Mo(001) had about three times the resistance and twice the adhesion with Mo[100] along TiN[110], atom for atom, as with their cube axes aligned, at 8:9 cells. ", "limits": "The film has no vacancies or grain boundaries, and its atoms are at rest, so it lacks a real film's own resistivity, and its resistance needn't rise with its thickness. A real liner is often amorphous, off its formula or oxidised. A small repeat has no widely spaced misfit dislocations, and fixes the crystals' orientation and strain."}, "layers_in_r²SCAN+rVV10": {"lower TiSi2": {"crystal": "C54", "axes_of_its_indices_A": [4.8, 8.2, 8.5], "surface_cells": 7, "principal_strains_in_the_plane_percent": [2.9, 1.6], "strain_along_the_normal_percent": -0.6}, "graphene": {"crystal": "graphene", "surface_cells": 28, "principal_strains_in_the_plane_percent": [-0.1, -1.9], "height_from_its_lowest_atom_to_its_highest_A": 0.87, "mean_and_largest_distance_of_an_atom_from_its_crystal's_site_A": [0.23, 0.53], "least_angle_between_its_closest_rows_(zigzag_in_the_sheet)_and_those_of_the_crystal_below_deg": 7}, "upper Mo": {"crystal": "bcc", "surface_cells": 21, "principal_strains_in_the_plane_percent": [0.3, -2.7], "strain_along_the_normal_percent": 1.3, "least_angle_between_its_closest_rows_(zigzag_in_the_sheet)_and_those_of_the_crystal_below_deg": 4}, "atoms_added_to_the_lower_and_the_upper_lead's_perfect_face": [0, 0]}, "resistance": {"by_method": {"r²SCAN": {"specific_resistance_fOhm_m2": 4.7, "conductance_per_fOhm_m2": 0.1644, "perfect_crystal's_ballistic_conductance_per_fOhm_m2": {"lower TiSi2": 0.519, "upper Mo": 1.2}, "percent_of_channels_reflected": {"lower TiSi2": 68.3, "upper Mo": 86.3}, "percent_that_must_reflect_for_want_of_a_channel_at_the_same_wavevector_of_this_cell": {"lower TiSi2": 0.0, "upper Mo": 57.0}, "change_in_the_resistance_on_every_other_k_point_percent": 2.1}, "PBEsol": {"specific_resistance_fOhm_m2": 4.3, "conductance_per_fOhm_m2": 0.1763, "perfect_crystal's_ballistic_conductance_per_fOhm_m2": {"lower TiSi2": 0.52, "upper Mo": 1.23}, "percent_of_channels_reflected": {"lower TiSi2": 66.1, "upper Mo": 85.7}, "percent_that_must_reflect_for_want_of_a_channel_at_the_same_wavevector_of_this_cell": {"lower TiSi2": 0.0, "upper Mo": 58.0}, "change_in_the_resistance_on_every_other_k_point_percent": 1.4}, "LAK": {"specific_resistance_fOhm_m2": 5.06, "conductance_per_fOhm_m2": 0.1552, "perfect_crystal's_ballistic_conductance_per_fOhm_m2": {"lower TiSi2": 0.523, "upper Mo": 1.16}, "percent_of_channels_reflected": {"lower TiSi2": 70.3, "upper Mo": 86.6}, "percent_that_must_reflect_for_want_of_a_channel_at_the_same_wavevector_of_this_cell": {"lower TiSi2": 0.0, "upper Mo": 55.0}, "change_in_the_resistance_on_every_other_k_point_percent": 1.4}}, "range_across_methods_as_percent_of_their_mean": 16.0, "what_it_adds_to_a_via_of_10_by_10_nm_in_r²SCAN_ohm": 47.0}, "adhesion": {"lower TiSi2 | graphene": {"work_of_adhesion_J_m2": {"r²SCAN+rVV10": 0.67, "rev-vdW-DF2": 0.63, "vdW-DF-cx": 0.7}, "work_functions_of_the_parted_faces_in_r²SCAN+rVV10_eV": {"lower half": 3.75, "upper half": 3.62}}, "graphene | upper Mo": {"work_of_adhesion_J_m2": {"r²SCAN+rVV10": 1.12, "rev-vdW-DF2": 1.07, "vdW-DF-cx": 1.33}, "work_functions_of_the_parted_faces_in_r²SCAN+rVV10_eV": {"lower half": 3.74, "upper half": 4.74}}}, "other_low_forms": [{"r²SCAN+rVV10_energy_over_the_given_form_J_m2": 0.026, "r²SCAN_specific_resistance_fOhm_m2": 5.21}], "with_copper_for_comparison": {"Cu(111) | one sheet of graphene | Cu(111)": {"specific_resistance_fOhm_m2": {"r²SCAN": 21.9, "PBEsol": 17.9, "LAK": 26.0}, "work_of_adhesion_J_m2": {"r²SCAN+rVV10": 0.52, "rev-vdW-DF2": 0.4, "vdW-DF-cx": 0.48}}}, "bonds_and_charges_in_r²SCAN+rVV10": {"lower TiSi2 | graphene": {"about": "The lower TiSi2's first layer here also takes in atoms from beneath its outermost ones, and the spacing counts from the mean height of them all.", "their_ranges_of_heights_A": [1.1, 0.87], "pairs_of_the_two_materials": {"Si-C": {"shortest_A": 2.94}, "Ti-C": {"shortest_A": 2.32, "within_2.65_A": {"per_nm2": 4.2, "mean_A": 2.41}}}, "atoms_at_the_interface": {"lower TiSi2": {"Si": {"atoms": 14, "mean_bader_charge_e": -0.58}, "Ti": {"atoms": 7, "mean_bader_charge_e": 1.29}}, "graphene": {"C": {"atoms": 56, "mean_bader_charge_e": -0.12}}}}, "graphene | upper Mo": {"spacing_of_the_two_first_layers_A": 2.42, "their_ranges_of_heights_A": [0.87, 0.18], "pairs_of_the_two_materials": {"C-Mo": {"shortest_A": 2.22, "within_2.65_A": {"per_nm2": 25.1, "mean_A": 2.45}}}, "atoms_at_the_interface": {"graphene": {"C": {"atoms": 56, "mean_bader_charge_e": -0.12}}, "upper Mo": {"Mo": {"atoms": 21, "mean_bader_charge_e": 0.19}}}}, "the leads' deeper relaxed planes": {"lower TiSi2": {"Si": {"atoms": 28, "mean_bader_charge_e": -0.61}, "Ti": {"atoms": 14, "mean_bader_charge_e": 1.26}}, "upper Mo": {"Mo": {"atoms": 42, "mean_bader_charge_e": 0.03}}}, "net_bader_charge_e_per_nm2": {"lower TiSi2": 1.1, "graphene": -4.6, "upper Mo": 3.5}}, "notes": ["r²SCAN+rVV10 found moments of up to 0.3 μB in the lower half of cut 1, counting the slab's far faces. The other methods' single points lost them, so those moments may be an artefact of r²SCAN+rVV10."], "structure": {"about": "The relaxed slab. Its first 42 atoms and its next 42 are perfect crystal, which the lower and the upper lead continue.", "cell_A": [[12.7995, 0.0, 0.0], [6.231, 11.1944, 0.0], [0.0, 0.0, 37.0]], "atoms_A": [["Si", 14.576, 5.335, 8.615], ["Si", 13.589, 10.133, 8.615], ["Si", 6.371, 3.736, 8.615], ["Si", 5.385, 8.533, 8.615], ["Si", 10.967, 2.137, 8.615], ["Si", 9.98, 6.934, 8.615], ["Si", 2.763, 0.537, 8.615], ["Si", 13.646, 2.661, 8.615], ["Si", 12.659, 7.459, 8.615], ["Si", 5.441, 1.062, 8.615], ["Si", 4.455, 5.859, 8.615], ["Si", 16.268, 10.657, 8.615], ["Si", 9.05, 4.26, 8.615], ["Si", 8.064, 9.058, 8.615], ["Ti", 11.813, 4.798, 8.611], ["Ti", 10.826, 9.595, 8.611], ["Ti", 3.609, 3.198, 8.611], ["Ti", 15.422, 7.996, 8.611], ["Ti", 8.204, 1.599, 8.611], ["Ti", 7.218, 6.397, 8.611], ["Ti", 0.0, 0.0, 8.611], ["Si", 2.651, 4.26, 6.5], ["Si", 14.463, 9.058, 6.5], ["Si", 7.246, 2.661, 6.5], ["Si", 6.259, 7.459, 6.5], ["Si", 11.841, 1.062, 6.5], ["Si", 10.855, 5.859, 6.5], ["Si", 9.868, 10.657, 6.5], ["Si", 12.771, 3.736, 6.5], ["Si", 11.785, 8.533, 6.5], ["Si", 4.567, 2.137, 6.5], ["Si", 16.38, 6.934, 6.5], ["Si", 9.162, 0.537, 6.5], ["Si", 8.176, 5.335, 6.5], ["Si", 7.189, 10.133, 6.5], ["Ti", 13.617, 6.397, 6.504], ["Ti", 6.4, 0.0, 6.504], ["Ti", 5.413, 4.798, 6.504], ["Ti", 17.226, 9.595, 6.504], ["Ti", 10.009, 3.198, 6.504], ["Ti", 9.022, 7.996, 6.504], ["Ti", 1.804, 1.599, 6.504], ["Mo", 5.876, 1.137, 27.164], ["Mo", 11.843, 9.667, 27.164], ["Mo", 11.578, 7.001, 27.164], ["Mo", 11.313, 4.336, 27.164], ["Mo", 11.049, 1.671, 27.164], ["Mo", 17.015, 10.2, 27.164], ["Mo", 16.751, 7.534, 27.164], ["Mo", 3.687, 4.869, 27.164], ["Mo", 3.422, 2.204, 27.164], ["Mo", 9.388, 10.733, 27.164], ["Mo", 9.124, 8.067, 27.164], ["Mo", 8.859, 5.402, 27.164], ["Mo", 8.595, 2.737, 27.164], ["Mo", 8.33, 0.071, 27.164], ["Mo", 14.297, 8.6, 27.164], ["Mo", 14.032, 5.935, 27.164], ["Mo", 13.767, 3.27, 27.164], ["Mo", 0.703, 0.604, 27.164], ["Mo", 6.67, 9.133, 27.164], ["Mo", 6.405, 6.468, 27.164], ["Mo", 6.141, 3.803, 27.164], ["Mo", 7.235, 1.937, 29.416], ["Mo", 13.202, 10.466, 29.416], ["Mo", 12.937, 7.801, 29.416], ["Mo", 12.673, 5.135, 29.416], ["Mo", 12.408, 2.47, 29.416], ["Mo", 18.375, 10.999, 29.416], ["Mo", 5.31, 8.334, 29.416], ["Mo", 5.046, 5.669, 29.416], ["Mo", 4.781, 3.003, 29.416], ["Mo", 4.517, 0.338, 29.416], ["Mo", 10.483, 8.867, 29.416], ["Mo", 10.219, 6.202, 29.416], ["Mo", 9.954, 3.536, 29.416], ["Mo", 9.69, 0.871, 29.416], ["Mo", 15.656, 9.4, 29.416], ["Mo", 15.391, 6.735, 29.416], ["Mo", 2.327, 4.069, 29.416], ["Mo", 2.063, 1.404, 29.416], ["Mo", 8.029, 9.933, 29.416], ["Mo", 7.765, 7.268, 29.416], ["Mo", 7.5, 4.602, 29.416], ["Si", 9.851, 10.953, 15.075], ["Si", 2.66, 4.089, 14.94], ["Si", 15.598, 7.811, 14.694], ["Si", 7.341, 2.672, 14.981], ["Si", 8.794, 8.0, 14.641], ["Si", 11.759, 1.072, 14.936], ["Si", 10.882, 5.715, 14.93], ["Si", 7.029, 10.45, 14.907], ["Si", 12.814, 3.819, 14.912], ["Si", 13.313, 8.879, 14.584], ["Si", 4.472, 2.112, 14.959], ["Si", 5.291, 7.212, 14.859], ["Si", 9.144, 0.753, 14.901], ["Si", 8.08, 5.014, 15.099], ["Ti", 1.747, 1.628, 14.937], ["Ti", 13.555, 6.332, 15.083], ["Ti", 6.357, 0.098, 15.123], ["Ti", 5.484, 4.636, 15.025], ["Ti", 17.272, 9.711, 15.123], ["Ti", 10.063, 3.222, 14.941], ["Ti", 11.087, 8.644, 15.681], ["Si", 2.25, 2.95, 12.828], ["Si", 14.066, 7.516, 12.727], ["Si", 6.88, 1.353, 12.9], ["Si", 5.93, 6.068, 12.848], ["Si", 17.675, 10.976, 12.881], ["Si", 10.456, 4.554, 12.824], ["Si", 9.579, 9.458, 12.905], ["Si", 1.368, 0.312, 12.804], ["Si", 13.173, 5.027, 12.857], ["Si", 12.032, 9.97, 12.862], ["Si", 4.941, 3.427, 12.868], ["Si", 16.88, 8.385, 12.787], ["Si", 9.56, 1.895, 12.811], ["Si", 8.455, 6.478, 12.866], ["Ti", 12.301, 2.419, 12.82], ["Ti", 11.379, 7.25, 12.926], ["Ti", 4.085, 0.812, 12.782], ["Ti", 3.163, 5.656, 12.986], ["Ti", 14.92, 10.337, 12.993], ["Ti", 7.691, 3.971, 12.786], ["Ti", 6.723, 8.768, 12.99], ["Si", 3.131, 1.883, 10.714], ["Si", 15.043, 6.595, 10.718], ["Si", 7.746, 0.238, 10.799], ["Si", 6.725, 5.046, 10.7], ["Si", 5.773, 9.84, 10.78], ["Si", 11.334, 3.47, 10.722], ["Si", 10.321, 8.251, 10.782], ["Si", 13.259, 1.339, 10.722], ["Si", 12.273, 6.147, 10.763], ["Si", 11.322, 10.962, 10.694], ["Si", 4.076, 4.545, 10.78], ["Si", 15.859, 9.363, 10.753], ["Si", 8.672, 2.925, 10.714], ["Si", 7.721, 7.74, 10.79], ["Ti", 14.096, 4.004, 10.723], ["Ti", 13.112, 8.798, 10.759], ["Ti", 5.909, 2.395, 10.742], ["Ti", 4.931, 7.191, 10.742], ["Ti", 10.513, 0.788, 10.731], ["Ti", 9.506, 5.602, 10.726], ["Ti", 8.539, 10.391, 10.742], ["C", 5.208, 3.762, 18.21], ["C", 2.934, 2.968, 18.292], ["C", 13.446, 2.155, 18.258], ["C", 11.16, 1.339, 18.073], ["C", 8.912, 0.552, 17.822], ["C", 12.862, 10.984, 17.531], ["C", 10.655, 10.154, 18.116], ["C", 8.331, 9.365, 18.252], ["C", 6.02, 8.567, 18.155], ["C", 16.535, 7.802, 18.003], ["C", 14.301, 6.948, 17.587], ["C", 12.033, 6.148, 17.712], ["C", 9.779, 5.381, 18.242], ["C", 7.485, 4.56, 18.307], ["C", 5.61, 6.173, 18.233], ["C", 3.335, 5.396, 18.224], ["C", 13.868, 4.583, 18.095], ["C", 11.614, 3.764, 18.134], ["C", 9.336, 2.965, 18.161], ["C", 7.066, 2.135, 18.124], ["C", 4.806, 1.355, 18.116], ["C", 2.524, 0.555, 18.285], ["C", 6.442, 10.942, 18.21], ["C", 17.027, 10.167, 17.503], ["C", 14.716, 9.364, 17.527], ["C", 12.447, 8.56, 17.56], ["C", 10.21, 7.758, 18.052], ["C", 7.902, 6.972, 18.282], ["C", 4.726, 5.102, 18.181], ["C", 2.45, 4.293, 18.175], ["C", 12.981, 3.488, 18.147], ["C", 10.706, 2.694, 18.111], ["C", 8.446, 1.855, 18.157], ["C", 6.168, 1.082, 17.854], ["C", 3.918, 0.281, 18.193], ["C", 7.841, 10.672, 18.27], ["C", 5.541, 9.887, 17.984], ["C", 16.097, 9.094, 17.615], ["C", 13.828, 8.284, 17.511], ["C", 11.544, 7.482, 17.647], ["C", 9.295, 6.694, 18.233], ["C", 7.0, 5.89, 18.37], ["C", 5.118, 7.505, 18.171], ["C", 15.638, 6.714, 18.005], ["C", 13.41, 5.857, 17.6], ["C", 11.164, 5.123, 18.108], ["C", 8.873, 4.288, 18.332], ["C", 6.596, 3.463, 18.296], ["C", 4.323, 2.687, 18.21], ["C", 2.04, 1.872, 18.223], ["C", 12.536, 1.076, 18.209], ["C", 10.281, 0.279, 17.839], ["C", 14.239, 10.699, 17.516], ["C", 11.942, 9.891, 17.514], ["C", 9.729, 9.086, 18.16], ["C", 7.412, 8.291, 18.295], ["Mo", 8.036, 9.937, 20.526], ["Mo", 7.764, 7.248, 20.526], ["Mo", 7.486, 4.589, 20.527], ["Mo", 7.216, 1.911, 20.444], ["Mo", 13.193, 10.444, 20.525], ["Mo", 12.945, 7.808, 20.526], ["Mo", 12.661, 5.17, 20.433], ["Mo", 12.446, 2.51, 20.452], ["Mo", 18.394, 11.048, 20.416], ["Mo", 5.316, 8.391, 20.413], ["Mo", 5.051, 5.687, 20.477], ["Mo", 4.786, 2.98, 20.47], ["Mo", 4.52, 0.288, 20.425], ["Mo", 10.48, 8.842, 20.392], ["Mo", 10.214, 6.154, 20.432], ["Mo", 9.91, 3.462, 20.462], ["Mo", 9.645, 0.766, 20.343], ["Mo", 15.646, 9.376, 20.458], ["Mo", 15.411, 6.776, 20.413], ["Mo", 2.315, 4.164, 20.458], ["Mo", 2.082, 1.463, 20.516], ["Mo", 9.394, 10.739, 22.655], ["Mo", 9.15, 8.061, 22.666], ["Mo", 8.887, 5.39, 22.678], ["Mo", 8.606, 2.712, 22.643], ["Mo", 8.321, 0.06, 22.634], ["Mo", 14.299, 8.587, 22.651], ["Mo", 14.033, 5.939, 22.663], ["Mo", 13.752, 3.277, 22.662], ["Mo", 0.684, 0.611, 22.667], ["Mo", 6.656, 9.141, 22.667], ["Mo", 6.404, 6.472, 22.678], ["Mo", 6.137, 3.797, 22.683], ["Mo", 5.868, 1.148, 22.675], ["Mo", 11.842, 9.687, 22.663], ["Mo", 11.592, 7.018, 22.659], ["Mo", 11.322, 4.344, 22.649], ["Mo", 11.038, 1.66, 22.641], ["Mo", 16.998, 10.191, 22.639], ["Mo", 16.753, 7.533, 22.656], ["Mo", 3.675, 4.877, 22.661], ["Mo", 3.413, 2.215, 22.662], ["Mo", 4.514, 0.34, 24.914], ["Mo", 10.483, 8.871, 24.916], ["Mo", 10.221, 6.2, 24.917], ["Mo", 9.956, 3.529, 24.911], ["Mo", 9.692, 0.869, 24.904], ["Mo", 15.657, 9.403, 24.905], ["Mo", 15.392, 6.739, 24.912], ["Mo", 2.325, 4.075, 24.916], ["Mo", 2.059, 1.405, 24.912], ["Mo", 8.027, 9.931, 24.912], ["Mo", 7.767, 7.267, 24.914], ["Mo", 7.502, 4.594, 24.91], ["Mo", 7.237, 1.927, 24.911], ["Mo", 13.205, 10.463, 24.912], ["Mo", 12.937, 7.801, 24.91], ["Mo", 12.672, 5.137, 24.909], ["Mo", 12.406, 2.473, 24.908], ["Mo", 18.371, 11.004, 24.91], ["Mo", 5.307, 8.339, 24.91], ["Mo", 5.045, 5.672, 24.915], ["Mo", 4.778, 3.006, 24.919]]}, "run_times": ["r²SCAN+rVV10 relaxation of a bulk crystal, in our DFT code, 2 runs (1 to 6 atoms): 9 to 37 s each on 16 vCPUs (AMD EPYC).", "r²SCAN+rVV10 relaxation of a bulk crystal, in our DFT code (4 atoms): 7 s on 8 vCPUs (AMD EPYC).", "r²SCAN+rVV10 relaxation of the bulk crystals on their common plane lattice, in our DFT code (6 atoms): 116 s on 16 vCPUs (Intel Xeon).", "search for the stack's forms with the learned potentials PET-MAD-XS and PET-MAD, 2 runs (266 atoms): 3,738 to 5,504 s each on 16 vCPUs (Intel Xeon).", "r²SCAN+rVV10 relaxation of the stack, in our DFT code, 8 runs (260 to 269 atoms): 83 to 135 s each on one H100.", "r²SCAN+rVV10 single point of a strained bulk crystal, in our DFT code (6 atoms): 78 s on 16 vCPUs (Intel Xeon 6975P-C).", "r²SCAN+rVV10 single point, in our DFT code, 4 runs (105 to 266 atoms): 57 to 288 s each on one H100.", "r²SCAN+rVV10 relaxation of one of the parted halves, in our DFT code, 2 runs (105 atoms): 174 to 332 s each on 16 vCPUs (AMD EPYC, Intel Xeon).", "r²SCAN+rVV10 single point, in our DFT code (105 atoms): 3,549 s on 16 vCPUs (AMD EPYC).", "rev-vdW-DF2 relaxation of a bulk crystal, in our DFT code, 2 runs (1 to 6 atoms): 9 to 41 s each on 16 vCPUs (AMD EPYC).", "rev-vdW-DF2 single point, in our DFT code, 5 runs (105 to 266 atoms): 30 to 65 s each on one H100.", "vdW-DF-cx relaxation of a bulk crystal, in our DFT code, 2 runs (1 to 6 atoms): 9 to 22 s each on 16 vCPUs (AMD EPYC).", "vdW-DF-cx single point, in our DFT code, 5 runs (105 to 266 atoms): 18 to 65 s each on one H100.", "r²SCAN+rVV10 relaxation of one of the parted halves, in our DFT code, 2 runs (161 atoms): 70 to 190 s each on one H100.", "r²SCAN+rVV10 single point, in our DFT code (161 atoms): 2,350 s on 32 vCPUs (Intel Xeon).", "r²SCAN+rVV10 single point, in our DFT code, in which at least one calculation stopped for want of memory: 2,124 s on 16 vCPUs (Intel Xeon).", "rev-vdW-DF2 single point, in our DFT code, in which at least one calculation stopped for want of memory: 431 s on 16 vCPUs (Intel Xeon).", "vdW-DF-cx single point, in our DFT code, in which at least one calculation stopped for want of memory: 425 s on 16 vCPUs (AMD EPYC 9755).", "r²SCAN transmission in our DFT code, 2 runs (476 atoms): 334 s each on one H100.", "PBEsol transmission in our DFT code (476 atoms): 339 s on one H100.", "LAK transmission in our DFT code (476 atoms): 908 s on one H100."]}